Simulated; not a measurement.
{"formula": "Zn(O2)F2", "space_group": "P2/c", "property": "electric field gradients and quadrupole couplings", "method": {"name": "r²SCAN+rVV10", "program": "dft", "known_error": "In our tests on 74 crystals, none a known magnet or with a U, 83 quadrupole couplings lay typically 10% from the measured ones, but small ones can be far off, and in four salts with nearly degenerate d orbitals Fe's Mössbauer splittings were mostly 1.6 to 3 times too large."}, "notes": ["The gradients are for atoms at rest. Vzz is the tensor's principal value of largest size. A coupling is the size of eQVzz/h, for the isotope's tabulated quadrupole moment Q (Stone, IAEA, INDC(NDS)-0833, 2021).", "The gradients are those of the magnetic state, whose order, uneven filling of the orbitals or slight distortion can give a site a gradient or an asymmetry that the structure's symmetry forbids. Where it makes a site's atoms differ, the largest is given. An NQR line leaves out the hyperfine field of that order, which would split it.", "The remaining notes are on the crystal's structure and ground state.", "A non-collinear magnetic order, of which none was calculated, may be lower.", "Where the moments lie on non-metals, the gap in r²SCAN+rVV10 can be far narrower than a hybrid functional's.", "r²SCAN+rVV10 can choose the wrong magnetic order, or give one to a crystal that really has none."], "structure": {"cell": {"a": 8.045, "b": 3.092, "c": 5.378, "beta": 90.67}, "sites": [["Zn", "2e", 0, 0.2492, 0.25], ["O", "4g", 0.425, 0.1895, 0.248], ["F", "4g", 0.121, 0.2509, 0.9189]], "relaxed_in": "r²SCAN+rVV10", "starting_structure": "a calculated one from the Alexandria database"}, "values": {"sites": {"Zn": {"Vzz_1e21_V_per_m2": 3.75, "asymmetry": 0.02, "Vzz_axis": "along a", "isotope": "67Zn", "quadrupole_coupling_size_MHz": 11.1, "highest_NQR_line_MHz": 3.32}, "O": {"Vzz_1e21_V_per_m2": 14.3, "asymmetry": 0.01, "isotope": "17O", "quadrupole_coupling_size_MHz": 8.83, "highest_NQR_line_MHz": 2.65}, "F": {"Vzz_1e21_V_per_m2": -4.45, "asymmetry": 0.02}}}, "ground_state": {"method": "r²SCAN+rVV10", "program": "dft", "energy_above_hull_meV_per_atom": 60, "magnetic_order": "antiferromagnetic"}, "notes_on_the_results": {"notes": ["The remaining notes are on the crystal's structure and ground state.", "The crystal's relaxation began in space group P-3m1 with 5 atoms in the primitive cell, and didn't keep that symmetry."]}, "run_times": {"this_property": ["r²SCAN+rVV10 single point with electric field gradients (20 atoms, 144 k-points, spin-polarised): 30 s on 16 vCPUs (AMD EPYC)."]}}